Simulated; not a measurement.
{"formula": "SrCuSbS3", "space_group": "P2_1/m", "property": "infrared spectrum", "method": {"name": "r²SCAN, from the harmonic vibrations at Γ and the Born charges", "program": "dft", "known_error": "In our tests of r²SCAN on 200 measured infrared and Raman lines of 41 crystals, half of the frequencies were within 1.6% and nine in ten within 7%, soft ones worst, but no intensity was compared with a measurement."}, "notes": ["By symmetry, the optical modes are 12Ag + 6Bg, seen in Raman spectra alone; and 5Au + 10Bu, seen in infrared spectra alone.", "Only a few kinds of bond are examined in naming a mode's motion, so it may also stretch others.", "The lines are at their harmonic, transverse frequencies, and a negative one is imaginary. Stability away from Γ wasn't calculated. Intensities are areas, averaged over directions and for a mole of the formula as it's written. A relative one has the largest as 100, and is null where symmetry forbids the line. Brackets give the direction of the field that is absorbed. Only the main shares of the kinetic energy are given.", "The values leave out spin–orbit coupling.", "The remaining notes are on the crystal's structure and ground state.", "r²SCAN puts Cu's and Ag's filled d levels too high, so such a compound's gap is typically 0.6 to 1.1 eV too narrow, and can close."], "caution": "Some of these results are doubtful; see the notes after them.", "structure": {"cell": {"a": 8.35, "b": 3.933, "c": 8.609, "beta": 103.45}, "sites": [["Sr", "2e", 0.183, 0.25, 0.2393], ["Cu", "2e", 0.0802, 0.25, 0.5842], ["Sb", "2e", 0.6675, 0.25, 0.1638], ["S", "2e", 0.1089, 0.25, 0.8659], ["S", "2e", 0.5661, 0.25, 0.8347], ["S", "2e", 0.7895, 0.25, 0.4878]], "relaxed_in": "r²SCAN", "starting_structure": "a calculated one from the Alexandria database"}, "values": {"infrared_active_lines": 15, "strongest_line_cm-1": 134, "its_intensity_km_per_mol": 1098, "total_intensity_km_per_mol": 3656, "highest_polar_longitudinal_frequency_cm-1": 285, "lines": [{"frequency_cm-1": -17, "symmetry": "Bg", "relative_intensity": null, "raman_active": true, "kinetic_energy": "Sb 86%"}, {"frequency_cm-1": -16, "symmetry": "Au (∥ b)", "relative_intensity": 77, "raman_active": false, "kinetic_energy": "Sb 54%, S 32%"}, {"frequency_cm-1": 53, "symmetry": "Ag", "relative_intensity": null, "raman_active": true, "kinetic_energy": "Sb 57%, Sr 36%"}, {"frequency_cm-1": 56, "symmetry": "Bu (⊥ b)", "relative_intensity": 0, "raman_active": false, "kinetic_energy": "Cu 51%, Sr 21%, S 20%"}, {"frequency_cm-1": 58, "symmetry": "Au (∥ b)", "relative_intensity": 1, "raman_active": false, "kinetic_energy": "Cu 71%, S 15%"}, {"frequency_cm-1": 69, "symmetry": "Bg", "relative_intensity": null, "raman_active": true, "kinetic_energy": "Sr 56%, S 22%"}, {"frequency_cm-1": 74, "symmetry": "Ag", "relative_intensity": null, "raman_active": true, "kinetic_energy": "Sr 44%, Sb 37%, S 18%"}, {"frequency_cm-1": 91, "symmetry": "Ag", "relative_intensity": null, "raman_active": true, "kinetic_energy": "Cu 57%, S 21%"}, {"frequency_cm-1": 92, "symmetry": "Bu (⊥ b)", "relative_intensity": 7, "raman_active": false, "kinetic_energy": "Sb 46%, Cu 43%"}, {"frequency_cm-1": 99, "symmetry": "Bg", "relative_intensity": null, "raman_active": true, "kinetic_energy": "Cu 70%, S 18%"}, {"frequency_cm-1": 105, "symmetry": "Bu (⊥ b)", "relative_intensity": 16, "raman_active": false, "kinetic_energy": "Cu 33%, Sb 27%, Sr 25%"}, {"frequency_cm-1": 106, "symmetry": "Ag", "relative_intensity": null, "raman_active": true, "kinetic_energy": "Cu 86%"}, {"frequency_cm-1": 120, "symmetry": "Au (∥ b)", "relative_intensity": 45, "raman_active": false, "kinetic_energy": "Sr 52%, S 43%"}, {"frequency_cm-1": 125, "symmetry": "Ag", "relative_intensity": null, "raman_active": true, "kinetic_energy": "S 57%, Cu 33%"}, {"frequency_cm-1": 126, "symmetry": "Ag", "relative_intensity": null, "raman_active": true, "kinetic_energy": "Sr 56%, S 21%, Sb 19%"}, {"frequency_cm-1": 131, "symmetry": "Bg", "relative_intensity": null, "raman_active": true, "kinetic_energy": "S 71%, Sr 25%"}, {"frequency_cm-1": 133, "symmetry": "Bu (⊥ b)", "relative_intensity": 31, "raman_active": false, "kinetic_energy": "Sr 71%, S 20%"}, {"frequency_cm-1": 134, "symmetry": "Bu (⊥ b)", "relative_intensity": 100, "raman_active": false, "kinetic_energy": "S 67%, Sr 25%"}, {"frequency_cm-1": 151, "symmetry": "Ag", "relative_intensity": null, "raman_active": true, "kinetic_energy": "Sr 42%, Sb 38%, S 16%"}, {"frequency_cm-1": 168, "symmetry": "Au (∥ b)", "relative_intensity": 15, "raman_active": false, "kinetic_energy": "S 86%", "motion": "stretches Cu–S"}, {"frequency_cm-1": 198, "symmetry": "Bu (⊥ b)", "relative_intensity": 2, "raman_active": false, "kinetic_energy": "S 73%, Cu 21%", "motion": "stretches Cu–S"}, {"frequency_cm-1": 204, "symmetry": "Bu (⊥ b)", "relative_intensity": 9, "raman_active": false, "kinetic_energy": "S 85%", "motion": "stretches Cu–S"}, {"frequency_cm-1": 208, "symmetry": "Au (∥ b)", "relative_intensity": 3, "raman_active": false, "kinetic_energy": "S 99%"}, {"frequency_cm-1": 209, "symmetry": "Ag", "relative_intensity": null, "raman_active": true, "kinetic_energy": "S 77%, Sb 21%"}, {"frequency_cm-1": 210, "symmetry": "Bg", "relative_intensity": null, "raman_active": true, "kinetic_energy": "S 91%"}, {"frequency_cm-1": 215, "symmetry": "Bu (⊥ b)", "relative_intensity": 19, "raman_active": false, "kinetic_energy": "S 67%, Sb 28%"}, {"frequency_cm-1": 220, "symmetry": "Bg", "relative_intensity": null, "raman_active": true, "kinetic_energy": "S 88%", "motion": "stretches Cu–S"}, {"frequency_cm-1": 221, "symmetry": "Ag", "relative_intensity": null, "raman_active": true, "kinetic_energy": "S 94%"}, {"frequency_cm-1": 231, "symmetry": "Ag", "relative_intensity": null, "raman_active": true, "kinetic_energy": "S 87%", "motion": "stretches Cu–S"}, {"frequency_cm-1": 254, "symmetry": "Bu (⊥ b)", "relative_intensity": 6, "raman_active": false, "kinetic_energy": "S 96%"}, {"frequency_cm-1": 267, "symmetry": "Ag", "relative_intensity": null, "raman_active": true, "kinetic_energy": "S 98%", "motion": "stretches Cu–S"}, {"frequency_cm-1": 269, "symmetry": "Bu (⊥ b)", "relative_intensity": 2, "raman_active": false, "kinetic_energy": "S 98%"}, {"frequency_cm-1": 279, "symmetry": "Ag", "relative_intensity": null, "raman_active": true, "kinetic_energy": "S 95%"}]}, "ground_state": {"method": "r²SCAN", "program": "dft", "energy_above_hull_meV_per_atom": 85, "magnetic_order": "none"}, "notes_on_the_results": {"notes": ["The Born charges, as means over directions and each element's atoms, are 2.97 for Sr, 0.59 for Cu, 5.17 for Sb and −2.91 for S. A line's dipole needn't follow from the mean Born charges, since their principal values run from 2.43 to 3.91 for Sr, from 0.22 to 0.87 for Cu, from 2.33 to 6.68 for Sb and from −4.16 to −1.20 for S.", "The lowest vibration at Γ, at 17i cm⁻¹, is too near zero to tell whether the crystal would distort.", "The remaining notes are on the crystal's structure and ground state.", "Another structure of this formula, one built by analogy with a form of BaCuSbS₃, in space group Pbam, lies 82 meV per atom below the crystal."]}, "run_times": {"this_property": ["r²SCAN DFPT Γ-point phonons, permittivity and Born charges with their ground state (12 atoms, 80 k-points, further k-points of its own for the field's response): 2.2 min on 16 vCPUs (Intel Xeon).", "r²SCAN DFPT Γ-point phonons with their ground state (12 atoms, 336 k-points): 2.5 min on 16 vCPUs (Intel Xeon).", "Together these used 75 vCPU-minutes."]}}